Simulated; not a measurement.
{"formula": "ZrTiPd2Sn2", "space_group": "Pm", "property": "Bader charges", "method": {"name": "r²SCAN, with Bader's analysis of the density", "program": "our DFT code", "known_error": "In our tests on over 100 crystals, our DFT code's and VASP's mean charges of an element differed by 0.01 e in the median, and by about 0.3 e at most, in perchlorates, where our DFT code's match a calculation with all the electrons."}, "notes": ["Sites are numbered by element in the order of the structure's list, and are given only where an element's atoms differ by 0.05 e or more.", "A Bader charge is not an oxidation state: in a salt it's usually smaller, and in an alloy it also counts how the atoms share the space.", "Our own script averages the atoms' charges, and gives any maximum of the density on a bond between two like atoms of a non-metal or metalloid to those atoms.", "The values leave out spin–orbit coupling.", "The remaining notes are on the crystal's structure and ground state.", "In an intermetallic compound, boride, carbide or silicide of a transition metal, the gap in r²SCAN can be too wide as well as too narrow."], "values": {"mean_charges_e": {"Zr": 1.66, "Ti": 1.47, "Pd": -1.45, "Sn": -0.11}, "charges_of_unlike_sites_e": {"Sn1": -0.07, "Sn2": -0.14, "Sn3": -0.01, "Sn4": -0.11, "Sn5": -0.2, "Sn6": -0.07, "Sn7": -0.17, "Sn8": -0.13}, "mean_basin_volumes_Å3": {"Zr": 15.3, "Ti": 11.9, "Pd": 23.3, "Sn": 24.7}}, "structure": {"cell": {"a": 8.863, "b": 4.433, "c": 13.293, "beta": 109.46}, "sites": [["Zr", "1a", 0, 0, 0], ["Zr", "1a", 0.2501, 0, 0.4984], ["Zr", "1a", 0.5012, 0, 0.0002], ["Zr", "1b", 0.1243, 0.5, 0.748], ["Ti", "1a", 0.7481, 0, 0.4969], ["Ti", "1b", 0.3759, 0.5, 0.25], ["Ti", "1b", 0.6244, 0.5, 0.7469], ["Ti", "1b", 0.875, 0.5, 0.2502], ["Pd", "1a", 0.1863, 0, 0.8739], ["Pd", "1a", 0.4399, 0, 0.3716], ["Pd", "1a", 0.6871, 0, 0.8702], ["Pd", "1a", 0.9329, 0, 0.3725], ["Pd", "1b", 0.0638, 0.5, 0.1298], ["Pd", "1b", 0.3177, 0.5, 0.6242], ["Pd", "1b", 0.5669, 0.5, 0.1295], ["Pd", "1b", 0.8066, 0.5, 0.6201], ["Sn", "1a", 0.1257, 0, 0.2511], ["Sn", "1a", 0.379, 0, 0.7489], ["Sn", "1a", 0.6263, 0, 0.2511], ["Sn", "1a", 0.8682, 0, 0.7438], ["Sn", "1b", 0.2523, 0.5, 0.0038], ["Sn", "1b", 0.5023, 0.5, 0.4955], ["Sn", "1b", 0.7501, 0.5, 0.9989], ["Sn", "1b", 0.9943, 0.5, 0.4963]], "relaxed_in": "r²SCAN", "starting_structure": "a calculated one from the Open Quantum Materials Database"}, "ground_state": {"method": "r²SCAN", "program": "our DFT code", "energy_above_hull_meV_per_atom": 11, "magnetic_order": "none"}, "run_times": {"this_property": ["Our DFT code, r²SCAN single point with Bader charges (24 atoms, 72 k-points): 86 s on 16 vCPUs (AMD EPYC)."]}}